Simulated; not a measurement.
{"formula": "YB6", "space_group": "Pm-3m", "property": "relaxed structure and ground state", "method": {"name": "r²SCAN+rVV10", "program": "dft", "in_general": "The crystal is relaxed with density functional theory in a plane-wave PAW code, using r²SCAN+rVV10, with spin. That is r²SCAN, a meta-GGA functional, with the nonlocal rVV10 term for dispersion forces. DFT starts from a learned potential's guess (PET-MAD or PET-OMat) where that lies near the starting structure, and from the starting structure too where the guess goes far. A few collinear magnetic orders are tried wherever a moment survives, and the relaxation keeps the starting symmetry unless such an order lowers it. All this is at 0 K, for perfectly ordered crystals, without zero-point energy, spin–orbit coupling or a Hubbard U."}, "values": {"volume_Å3_per_atom": 9.74, "density_g_per_cm3": 3.75, "formation_energy_eV_per_atom": -0.466, "cohesive_energy_eV_per_atom": 6.49, "band_gap_eV": 0.0, "magnetic_order": "none"}, "structure": {"cell": {"a": 4.085}, "sites": [["Y", "1a", 0, 0, 0], ["B", "6f", 0.1988, 0.5, 0.5]], "relaxed_in": "r²SCAN+rVV10", "starting_structure": "a calculated one from the Materials Project", "before_relaxation": {"space_group": "Pm-3m", "cell": {"a": 4.09}, "sites": [["Y", "1a", 0, 0, 0], ["B", "6f", 0.1989, 0.5, 0.5]]}}, "notes_on_the_results": {"notes": ["Relaxed YB₆: space group Pm-3m, 7 atoms in the primitive cell, 9.74 Å³ per atom, 3.75 g/cm³", "Neighbours: Y has 24 B at 3.00 Å. B has 5 B (1 at 1.62 and 4 at 1.74 Å) and 4 Y at 3.00 Å.", "Formation energy: −0.466 eV per atom, from hcp Y (space group P6_3/mmc, ferromagnetic in r²SCAN+rVV10, unlike the real metal; the moments lower it by about 40 meV per atom) and α-rhombohedral B (space group R-3m).", "Magnetism: no moments survive from a start with parallel spins.", "Band gap (r²SCAN+rVV10): none, so it is a metal. The density of states at the Fermi level, averaged over about 0.1 eV, is 0.11 per eV per atom."]}, "run_times": {"this_calculation": ["r²SCAN+rVV10 single point, 4 runs (7 atoms): from 2 s (500 k-points, light settings) to 4 s (128 k-points, spin-polarised) on 4 vCPUs (AMD EPYC), summing to 12 s.", "r²SCAN+rVV10 relaxation (7 atoms, 9×9×9 k-mesh, 5 steps): 8 s on 4 vCPUs (AMD EPYC).", "r²SCAN+rVV10 single point with band energies (7 atoms, 686 k-points, bands at 140 k-points): 4 s on 4 vCPUs (AMD EPYC).", "Together these used 96 vCPU-seconds."]}}